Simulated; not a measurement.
{"material": "amorphous Hf₀.₆Mg₀.₄O₁.₆ on Si", "family": "amorphous insulators on silicon, germanium and other cubic channels", "design": {"channel": "Si", "host": "Hf", "guest": "Mg", "share": 0.4, "nitrogen": 0}, "what": "one cell of amorphous Hf₀.₆Mg₀.₄O₁.₆", "formula": "Hf24Mg16O64", "method": "Quenched from the melt with the learned potential PET-MAD, which also gave the vibrations, and relaxed with its cell in r²SCAN (our DFT code). The gap with vibrations is from one snapshot, so its difference from the gap at rest is noisy. A gap is at Γ. It passes over one filled level for every 20 anions, and up to as many empty ones that are spread over fewer than ten atoms. The optical permittivity is from r²SCAN in VASP.", "check_against_measurements": {"summary": "This method failed its check, against internal photoemission from one group on 12 channels and photoemission from seven groups on silicon. Between channels, a change in the insulator's conduction edge over the channel's valence edge was 0.68 eV off (root mean square), where 0.5 was allowed and predicting no change gives 0.70. A change of insulator was 0.69 eV off for electrons, against 0.64, and 0.87 for holes, against 0.92. Without silica, both were about twice as far off as predicting no change. Against internal photoemission, the conduction edges of insulators other than silica lay 0.5 eV too low on silicon, on average, and 0.5 eV too high on germanium. Barriers for holes were 0.7 eV too high on average, and Al₂O₃'s and HfO₂'s on silicon 0.9 to 2.3 eV too high. Nine of the alloy channels weren't compared, SiGe among them. The channel's gap, which the barrier for electrons subtracts, is unchecked, as are the density, the permittivity and the bonds.", "properties": {}}, "caveats": ["By our own rule, a cell is partly crystallised if its cations' strongest Bragg peak is over half a perfect crystal's. Glassy ones have 0.15 to 0.4 of it, and some lie between.", "The hybrid's gaps of these glasses can miss those of real films by about 2 eV either way. Silica's is 9.9 eV against a measured 8.9 (Afanas'ev and Stesmans, 2000)."], "quench_ps": 15.0, "partly_crystallised": false, "density_g_cm3": 7.446, "optical_permittivity_zz": 3.707, "gap_ev": {"r2scan": 4.624, "hse06": 5.696, "dielectric_dependent_pbe0": 6.638, "dielectric_dependent_pbe0_with_vibrations": 6.282}, "cations": {"Hf": {"anions_around": 6.458, "median_bond_angstrom": 2.098}, "Mg": {"anions_around": 5.188, "median_bond_angstrom": 2.043}}, "largest_force_left_ev_angstrom": 0.043, "structure_from_learned_potential": {"lattice_angstrom": [[10.917, 0.0, 0.0], [0.0, 10.917, 0.0], [0.0, 0.0, 10.917]], "sites_fractional": [["O", 0.4058, 0.6935, 0.1544], ["O", 0.763, 0.6219, 0.2135], ["O", 0.9253, 0.9602, 0.423], ["O", 0.278, 0.9525, 0.7513], ["O", 0.4502, 0.5728, 0.551], ["O", 0.3136, 0.5311, 0.0011], ["Mg", 0.2159, 0.0275, 0.1808], ["Mg", 0.329, 0.9451, 0.9448], ["Hf", 0.8205, 0.9117, 0.5863], ["O", 0.1573, 0.9803, 0.347], ["Hf", 0.4643, 0.1612, 0.0263], ["O", 0.4547, 0.0637, 0.8684], ["O", 0.6702, 0.2147, 0.7725], ["Mg", 0.0617, 0.8224, 0.9698], ["Mg", 0.0946, 0.969, 0.7025], ["O", 0.671, 0.3332, 0.24], ["Hf", 0.3958, 0.6581, 0.4011], ["Mg", 0.2925, 0.9785, 0.4791], ["O", 0.372, 0.7788, 0.8977], ["O", 0.5486, 0.5482, 0.3424], ["Hf", 0.0698, 0.3259, 0.7321], ["Hf", 0.0769, 0.8129, 0.4004], ["Hf", 0.585, 0.4406, 0.4926], ["O", 0.8351, 0.0064, 0.1583], ["O", 0.577, 0.5246, 0.0889], ["O", 0.7225, 0.5183, 0.7658], ["Hf", 0.7891, 0.8966, 0.2984], ["O", 0.6391, 0.7445, 0.9405], ["O", 0.7171, 0.3623, 0.9542], ["O", 0.214, 0.7076, 0.3341], ["Hf", 0.6623, 0.691, 0.7691], ["O", 0.3665, 0.8168, 0.5241], ["O", 0.8969, 0.2781, 0.804], ["O", 0.5364, 0.7992, 0.6876], ["Mg", 0.3021, 0.3182, 0.3302], ["O", 0.1273, 0.1801, 0.133], ["Hf", 0.754, 0.8982, 0.0107], ["O", 0.116, 0.1363, 0.7786], ["O", 0.393, 0.0124, 0.1184], ["Hf", 0.9355, 0.6445, 0.1381], ["O", 0.1268, 0.8459, 0.5718], ["O", 0.6529, 0.8558, 0.1648], ["O", 0.441, 0.0288, 0.3924], ["Mg", 0.5941, 0.6785, 0.2204], ["Hf", 0.3096, 0.145, 0.7434], ["Hf", 0.5889, 0.3887, 0.8157], ["Hf", 0.2454, 0.5998, 0.1711], ["O", 0.4746, 0.3027, 0.4031], ["O", 0.9178, 0.0548, 0.9449], ["O", 0.673, 0.0509, 0.3376], ["Mg", 0.3628, 0.4855, 0.6848], ["O", 0.2565, 0.3319, 0.7136], ["Hf", 0.0597, 0.6762, 0.6737], ["Mg", 0.4984, 0.4153, 0.2283], ["O", 0.0565, 0.8075, 0.7957], ["O", 0.8931, 0.7852, 0.0217], ["O", 0.7558, 0.5018, 0.488], ["O", 0.5145, 0.7861, 0.3472], ["O", 0.1359, 0.2609, 0.3629], ["O", 0.5133, 0.3751, 0.6528], ["O", 0.012, 0.5053, 0.7392], ["O", 0.0997, 0.3277, 0.9246], ["Hf", 0.3478, 0.7865, 0.707], ["Hf", 0.5535, 0.1475, 0.4764], ["O", 0.38, 0.2873, 0.1533], ["O", 0.2792, 0.1722, 0.9418], ["O", 0.8747, 0.2662, 0.0992], ["Mg", 0.8157, 0.2075, 0.6489], ["O", 0.2408, 0.6341, 0.6866], ["Hf", 0.2636, 0.3525, 0.0092], ["Mg", 0.5005, 0.9374, 0.2473], ["O", 0.6632, 0.0037, 0.5863], ["Mg", 0.8297, 0.6372, 0.4053], ["O", 0.159, 0.4296, 0.1495], ["O", 0.4508, 0.3258, 0.9238], ["O", 0.9789, 0.6807, 0.5057], ["O", 0.646, 0.1425, 0.0655], ["Mg", 0.8533, 0.3603, 0.4438], ["O", 0.9763, 0.2815, 0.5669], ["O", 0.9058, 0.2143, 0.3371], ["Hf", 0.0266, 0.3142, 0.217], ["O", 0.8858, 0.5258, 0.0124], ["Mg", 0.5849, 0.0491, 0.7485], ["O", 0.9313, 0.7691, 0.2843], ["O", 0.811, 0.7759, 0.7074], ["O", 0.1083, 0.6949, 0.0946], ["O", 0.9306, 0.0513, 0.6321], ["O", 0.159, 0.964, 0.014], ["Hf", 0.0434, 0.1285, 0.4654], ["Hf", 0.7604, 0.171, 0.2226], ["Mg", 0.5516, 0.8582, 0.5091], ["Hf", 0.0805, 0.1303, 0.9613], ["O", 0.7083, 0.0004, 0.8701], ["Hf", 0.7488, 0.4496, 0.1179], ["O", 0.7359, 0.8025, 0.4533], ["O", 0.3267, 0.4978, 0.3068], ["O", 0.4526, 0.1188, 0.6282], ["O", 0.4937, 0.5647, 0.8137], ["Mg", 0.8687, 0.4577, 0.8504], ["Hf", 0.4639, 0.6431, 0.9809], ["O", 0.7033, 0.2645, 0.5081], ["Hf", 0.7808, 0.1798, 0.9223], ["O", 0.1934, 0.1025, 0.5674], ["O", 0.9292, 0.4696, 0.2612]]}, "structure_after_r2scan": {"lattice_angstrom": [[10.816, 0.241, -0.002], [0.241, 10.599, 0.018], [-0.002, 0.018, 11.088]], "sites_fractional": [["O", 0.4065, 0.7083, 0.153], ["O", 0.7676, 0.6546, 0.2208], ["O", 0.9155, 0.9515, 0.4111], ["O", 0.276, 0.9512, 0.7489], ["O", 0.4409, 0.5788, 0.5519], ["O", 0.3139, 0.5356, 0.0114], ["Mg", 0.2261, 0.0411, 0.1898], ["Mg", 0.319, 0.9563, 0.9455], ["Hf", 0.8399, 0.9061, 0.5769], ["O", 0.1545, 0.9879, 0.3579], ["Hf", 0.4729, 0.1592, 0.0199], ["O", 0.4612, 0.0662, 0.8587], ["O", 0.6716, 0.2112, 0.7668], ["Mg", 0.0393, 0.8571, 0.9785], ["Mg", 0.0871, 0.9762, 0.7164], ["O", 0.6712, 0.3111, 0.2265], ["Hf", 0.3941, 0.6659, 0.4003], ["Mg", 0.3035, 0.0005, 0.4795], ["O", 0.3726, 0.7875, 0.8981], ["O", 0.5506, 0.551, 0.3445], ["Hf", 0.0681, 0.3266, 0.7211], ["Hf", 0.0742, 0.8104, 0.4084], ["Hf", 0.5819, 0.4417, 0.4987], ["O", 0.8445, 0.9746, 0.1626], ["O", 0.5791, 0.5304, 0.0974], ["O", 0.728, 0.5099, 0.7807], ["Hf", 0.7822, 0.8543, 0.2882], ["O", 0.639, 0.7418, 0.9384], ["O", 0.7122, 0.3448, 0.9664], ["O", 0.2216, 0.7198, 0.3332], ["Hf", 0.6795, 0.6907, 0.7721], ["O", 0.3533, 0.8256, 0.5291], ["O", 0.9016, 0.2705, 0.8081], ["O", 0.5462, 0.7911, 0.6856], ["Mg", 0.3121, 0.3019, 0.331], ["O", 0.1559, 0.2163, 0.1268], ["Hf", 0.7412, 0.8936, 0.0099], ["O", 0.1154, 0.142, 0.7886], ["O", 0.3972, 0.0161, 0.1088], ["Hf", 0.9516, 0.6367, 0.1352], ["O", 0.057, 0.8618, 0.5832], ["O", 0.6372, 0.8568, 0.158], ["O", 0.4152, 0.0717, 0.3626], ["Mg", 0.586, 0.682, 0.2193], ["Hf", 0.3108, 0.1432, 0.7389], ["Hf", 0.5874, 0.3888, 0.8199], ["Hf", 0.245, 0.6165, 0.1708], ["O", 0.4801, 0.3111, 0.4046], ["O", 0.9277, 0.0379, 0.9405], ["O", 0.6649, 0.0405, 0.3262], ["Mg", 0.3557, 0.4856, 0.6835], ["O", 0.2538, 0.3328, 0.7022], ["Hf", 0.0449, 0.6827, 0.6867], ["Mg", 0.4973, 0.4132, 0.2341], ["O", 0.0628, 0.8146, 0.8108], ["O", 0.8835, 0.7723, 0.0189], ["O", 0.7524, 0.5011, 0.4994], ["O", 0.515, 0.7991, 0.3548], ["O", 0.1377, 0.2616, 0.363], ["O", 0.5131, 0.3762, 0.6583], ["O", 0.0046, 0.5074, 0.7462], ["O", 0.1005, 0.347, 0.9203], ["Hf", 0.3544, 0.7794, 0.7099], ["Hf", 0.5574, 0.14, 0.4642], ["O", 0.3892, 0.2867, 0.1506], ["O", 0.2812, 0.175, 0.9371], ["O", 0.9035, 0.2378, 0.096], ["Mg", 0.8133, 0.2213, 0.6462], ["O", 0.2343, 0.6404, 0.6915], ["Hf", 0.2597, 0.354, 0.0141], ["Mg", 0.5021, 0.9528, 0.247], ["O", 0.6669, 0.994, 0.5737], ["Mg", 0.8507, 0.6171, 0.4107], ["O", 0.1149, 0.4739, 0.1548], ["O", 0.4462, 0.331, 0.9231], ["O", 0.0061, 0.6548, 0.5034], ["O", 0.6612, 0.1089, 0.0535], ["Mg", 0.8442, 0.3542, 0.4345], ["O", 0.9714, 0.2934, 0.5627], ["O", 0.9086, 0.2037, 0.3351], ["Hf", 0.028, 0.3196, 0.2252], ["O", 0.8815, 0.5126, 0.0246], ["Mg", 0.5888, 0.0413, 0.7351], ["O", 0.9515, 0.7486, 0.2894], ["O", 0.834, 0.758, 0.6997], ["O", 0.1082, 0.7221, 0.0948], ["O", 0.9213, 0.0659, 0.6221], ["O", 0.1553, 0.9851, 0.0295], ["Hf", 0.0393, 0.1213, 0.4661], ["Hf", 0.7767, 0.1462, 0.2164], ["Mg", 0.5745, 0.838, 0.5161], ["Hf", 0.0719, 0.1517, 0.9686], ["O", 0.7177, 0.9826, 0.8515], ["Hf", 0.7443, 0.4456, 0.1235], ["O", 0.749, 0.7851, 0.4576], ["O", 0.3268, 0.4968, 0.2974], ["O", 0.4474, 0.1046, 0.611], ["O", 0.4906, 0.57, 0.8146], ["Mg", 0.8796, 0.4488, 0.8654], ["Hf", 0.4624, 0.6484, 0.9816], ["O", 0.699, 0.2607, 0.504], ["Hf", 0.783, 0.1631, 0.9101], ["O", 0.1866, 0.1077, 0.5757], ["O", 0.8949, 0.4562, 0.275]]}, "run_times": ["r²SCAN and HSE06 on the channel's crystal in our DFT code (8 atoms): 26 s on 16 vCPUs (Intel Xeon).", "melt, quench and vibrations of the glass with PET-MAD, 6 runs (104 atoms): 1,534 to 2,556 s each on 4 vCPUs (AMD EPYC).", "r²SCAN relaxation of the glass in our DFT code, 6 runs (104 atoms): 89 to 651 s each on 16 vCPUs (AMD EPYC, Intel Xeon).", "levels of the glass in our DFT code, once with HSE06 and twice with dielectric-dependent PBE0, 6 runs (104 atoms): 507 to 1,567 s each on 16 vCPUs (AMD EPYC, Intel Xeon).", "melt and quench of the insulator on the channel with PET-MAD, 10 runs (221 atoms): 489 to 1,217 s each on 16 vCPUs (AMD EPYC, Intel Xeon).", "r²SCAN relaxation of the stack in our DFT code, 10 runs (221 atoms): 156 to 453 s each on 16 vCPUs (AMD EPYC, Intel Xeon)."]}